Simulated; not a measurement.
{"formula": "Ba2Pt4CuSb3", "space_group": "P-4m2", "property": "optical response and colour of a metal", "method": {"name": "r²SCAN", "program": "dft", "known_error": "In our tests on 21 metals, its reflectance near 633 nm missed the measured one by 4 percentage points in the median, but by 19 to 28 in copper, TiN and AuAl₂, and in an earlier test by 38 in VN."}, "notes": ["The spectrum is that of independent particles, without local fields or spin–orbit coupling. The free electrons' damping isn't calculated, but taken as 0.1 eV. The transitions between bands are smeared by 0.1 eV, and their lifetimes, which would smooth peaks and dips, are left out.", "A reflectance is a flat surface's at normal incidence, and the colour is that of its mirror reflection in daylight. They and ε are means over polarisations. The film is free-standing and has that mean ε, and the sunlight is AM1.5G. The sphere is far smaller than the wavelength, and a value for a range is a mean over photon energy. The dip is the lowest clear local minimum from 390 to 750 nm, and its place is only rough.", "The lowest plasmon is taken as the first energy at which ε₁ rises through zero with an ε₂ under 2, or under 5 if that zero is sharp. The strongest peak of energy loss can lie far higher. Over 8 eV ε₁ often grazes zero, so the plasmon can be many eV wide, and another zero could have counted. Its energy hasn't been tested against measurement."], "values": {"unscreened_plasma_energy_of_free_electrons_eV": 4.0, "least_unscreened_plasma_energy_over_polarisations_eV": 2.98, "polarisation_of_plasmon_and_onset": "across c", "lowest_plasmon_eV": 12.23, "interband_onset_eV": null, "reflectance_percent": {"450 nm": 44, "550 nm": 50, "633 nm": 48, "650 nm": 48}, "permittivity_at_633_nm": {"ε1": 2.0, "ε2": 14}, "dip_in_reflectance": {"wavelength_nm": 420, "reflectance_percent": 35}, "interband_ε2": {"0.5 eV": 36, "0.75 eV": 23, "1 eV": 16, "1.25 eV": 14, "1.5 eV": 16, "2 eV": 13, "3 eV": 8.6, "5 eV": 6.6}, "colour_CIELAB": {"L*": 76, "a*": -5, "b*": 7, "C*": 8}, "sunlight_absorbed_by_an_opaque_piece_percent": 48, "daylight_through_a_10_nm_film_percent": 31, "width_of_hyperbolic_range_eV": 0.0, "absorption_of_a_small_sphere_in_water_um2_per_um3": {"400 to 700 nm": 21, "700 to 1350 nm": 8.5}, "mean_interband_ε2_from_800_to_2500_nm": 19}, "structure": {"cell": {"a": 4.69, "c": 10.516}, "sites": [["Ba", "2g", 0, 0.5, 0.2563], ["Pt", "1a", 0, 0, 0], ["Pt", "1b", 0.5, 0.5, 0], ["Pt", "2g", 0, 0.5, 0.6163], ["Cu", "1c", 0.5, 0.5, 0.5], ["Sb", "1d", 0, 0, 0.5], ["Sb", "2g", 0, 0.5, 0.8721]], "relaxed_in": "r²SCAN", "starting_structure": "a calculated one from the Alexandria database"}, "ground_state": {"method": "r²SCAN", "program": "dft", "energy_above_hull_meV_per_atom": 26, "magnetic_order": "none"}, "notes_on_the_results": {"notes": ["The free electrons' plasma energy is 4.00 eV (4.4 across c and 3.0 along c). The plasmon is given for light polarised across c, where the crystal conducts best. That polarisation's ε₁ first rises through zero at 1.29 eV, but with an ε₂ of 11 that is too damped to count as a plasmon. The lowest zero that is sharp, or has little loss, is the plasmon at 12.23 eV.", "For light polarised across c, the ε₂ of the transitions between bands is already over 1 at 0.3 eV, the lowest energy that is looked at, so no onset is given. A clear window, in which it stays under 1 just above the plasmon, is looked for only where the plasmon lies under 5 eV.", "At 633 nm, by axis, ε is 6.6 + 14i across c and −7.2 + 13i along c. Depending on the polarisation, it reflects 42% across c and 60% along c, a contrast of 18 points.", "Between 0.5 and 5 eV, a small sphere of it in water absorbs with its most prominent peak at 2.84 eV, where its cross-section for each volume is 30 μm² per μm³ and ε is 0.59 + 4.0i for the polarisation that absorbs most. By 5 eV that cross-section has risen further, to 52. The sphere's plasmon needs ε₁ near −3.5 and a small ε₂.", "From 1.50 eV to 2.66 eV, ε₁ is negative for one polarisation and positive for another, and that is the widest of several such stretches. But to count as hyperbolic it has to be larger in size than ε₂ in both, and no such range is 0.05 eV wide. Within that stretch it comes nearest at 1.92 eV, where ε is 6.4 + 13i across c and −7.7 + 15i along c."]}, "run_times": {"this_property": ["r²SCAN single point with independent-particle optics (10 atoms, 256 k-points, 128-point k-mesh for the optics, 176 bands, k·p interpolation between the k-points): 2.5 min on 4 vCPUs (AMD EPYC)."]}}